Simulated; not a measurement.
{"material": "amorphous SiO₂/largely crystalline HfO₂ with an oxide layer of 75% Ta and 25% Sr", "family": "dipole layers between amorphous silica and largely crystalline hafnia", "design": {"dopant": "Ta", "codopant": "Sr", "share": 25}, "added_cations_1e14_per_cm2": {"Sr": 1.81, "Ta": 5.44}, "method": "Learned potentials made this structure. NEP89 quenched the two films, and PET-MAD relaxed them, and then, with every mass set to 25 u, melted the middle of the stack at 5000 K, held it at 3200 K for 4.5 ps, cooled it to 1400 K in 9 ps and then to 100 K, and relaxed it. r²SCAN at 500 eV (PAW, Γ point, dipole correction) then relaxed it for up to 12 steps, towards 0.12 eV/Å. Atoms tagged 0 stayed where the potentials put them, and those tagged 2 moved as one body. The undoped stacks' and crystalline oxides' values were calculated beforehand in the DFT code, with the same PAW files. A threshold shift is the vacuum step of a blank, which is the same stack with a layer of HfO₂, less this stack's.", "check_against_measurements": "This method missed its check: for six elements, differences between mean shifts were 0.32 V off, where 0.25 was allowed and predicting no change gives 0.44. That supports a large change's direction, and not its size. The other quantities are unchecked. Measured with Sr alone, in other stacks: the most negative of five caps of unknown dose (Kirsch et al., Applied Physics Letters, 2008), whose shifts were 0.25 to 0.6 V in size (Sivasubramani et al., VLSI Symposium 2007).", "limits": "There is no silicon channel, gate metal or fixed charge, and the layer was put at the interface by hand. The potentials have no explicit long-range electrostatics. PET-MAD's energies favour large dipoles more than r²SCAN's do, so it probably exaggerates differences between layers. The slab's free faces can set its gap. The melt's height is fixed by an assumed volume for each oxide, which the added thickness mostly repeats.", "note": "This is one small glass. Its step scatters from glass to glass by 0.6 to 1.2 V, depending on the layer, so only the mean of many is a prediction. A state's shares are as the DFT code divides it among the atoms, and another division would give other shares.", "zero_of_the_shifts": "The blank only adds HfO₂ to HfO₂, which should shift nothing, yet its vacuum step lies 0.26 ± 0.05 V from that of the stack with no layer, for an unknown cause. So the zero of these shifts is unsure by about that much, and those from the blank were mostly more negative than the measured ones.", "threshold_shift_of_all_cells_V": {"mean": -0.465, "standard_error": 0.065, "cells": 127, "mean_from_the_stack_with_no_layer": -0.205}, "r2SCAN": {"vacuum_step_hafnia_less_silica_eV": -1.079, "slab_gap_eV": 4.023, "highest_filled_state_shares": {"O": 0.95, "Si": 0.0, "Hf": 0.04, "Ta": 0.01, "Sr": 0.0}, "lowest_empty_state_shares": {"O": 0.36, "Si": 0.01, "Hf": 0.12, "Ta": 0.5, "Sr": 0.01}, "threshold_shift_V": 0.163, "largest_force_left_eV_per_angstrom": 0.102, "dopants": {"Sr": {"effective_coordination_number": 6.29, "oxygen_bond_angstrom": 2.579, "share_of_its_oxygens_on_Si": 0.33, "share_of_its_oxygens_on_Hf": 0.42}, "Ta": {"effective_coordination_number": 4.53, "oxygen_bond_angstrom": 1.907, "share_of_its_oxygens_on_Si": 0.28, "share_of_its_oxygens_on_Hf": 0.44}}, "Si_O_Si_bridges": 44, "oxygens_on_one_Si": 8, "O_O_bonds": 0}, "structure_from_the_learned_potentials": {"cell_angstrom": [10.5, 10.5, 30.0], "elements": "O O O O O O O O O O Si O O Si O Si O Si Si Si O O Si O Si Si O O O O O O O O O Si Si Si Si O O O O Si Si Si Si O O O O O O Si O Si Si Si O Si Si O O O Si O O O O O O O O O Hf O O Hf O O O O Hf Hf O Hf Hf O O O O O O O Hf Hf Hf O O O Hf O O O O Hf O O O O O Hf Hf O O O O Hf O O O Hf Hf O O Hf Hf O O O Hf O Hf O O Hf Hf O Hf O Hf O O O O O O O O O Ta O Sr Ta Ta O O Ta O O Sr O O O O Ta Ta O O", "tags": "1111110101100110011011001100011111101000000011001010110101000101010000002122121222221111211211111221122111122212122222112121221122222111112122111111111111111111111111111", "positions_angstrom": [[2.671, 5.742, 13.007], [6.549, 7.103, 17.378], [9.61, 10.075, 11.242], [1.288, 0.598, 10.338], [0.745, 7.468, 12.591], [2.217, 6.845, 17.525], [4.453, 9.65, 7.046], [9.978, 0.164, 13.967], [8.537, 1.467, 6.598], [8.997, 6.934, 11.047], [4.14, 5.48, 12.344], [7.376, 3.233, 5.285], [0.946, 4.693, 7.287], [4.085, 2.459, 12.608], [5.888, 0.015, 10.814], [6.876, 3.673, 9.208], [5.668, 2.308, 6.81], [6.125, 0.156, 12.381], [1.692, 2.159, 10.671], [7.638, 4.477, 6.326], [7.484, 4.766, 10.23], [6.959, 2.128, 9.731], [7.037, 1.801, 6.07], [3.736, 7.984, 9.105], [0.156, 0.415, 15.454], [10.435, 10.317, 9.848], [4.227, 7.091, 6.699], [0.634, 2.072, 6.878], [2.06, 8.692, 7.18], [8.887, 8.416, 13.169], [4.645, 3.98, 12.558], [4.106, 5.819, 10.74], [7.668, 0.272, 12.866], [0.891, 2.745, 11.98], [9.864, 4.539, 11.201], [10.15, 5.696, 7.31], [9.654, 7.124, 12.525], [1.544, 3.213, 7.616], [5.978, 0.838, 9.457], [6.539, 0.26, 5.693], [0.088, 8.867, 9.012], [5.784, 6.479, 8.675], [7.687, 3.846, 7.824], [4.573, 2.698, 7.936], [4.867, 8.058, 12.471], [4.79, 7.006, 9.85], [0.469, 8.68, 7.43], [9.09, 5.178, 6.185], [5.486, 7.943, 10.972], [5.279, 3.87, 8.85], [5.543, 9.353, 13.144], [10.352, 9.984, 6.654], [3.248, 2.149, 11.249], [9.109, 9.988, 12.784], [9.738, 0.863, 8.785], [2.169, 7.29, 13.368], [5.798, 6.813, 7.068], [8.96, 5.491, 10.289], [4.536, 1.378, 8.892], [9.944, 0.983, 7.184], [3.575, 8.362, 7.516], [4.894, 2.799, 16.084], [6.461, 5.6, 6.239], [10.032, 6.136, 17.118], [6.073, 9.755, 6.909], [5.42, 1.527, 12.861], [9.519, 5.755, 8.804], [6.605, 8.215, 6.757], [3.15, 3.108, 7.275], [6.627, 10.364, 8.325], [1.504, 2.949, 9.204], [10.481, 7.232, 6.913], [4.613, 1.248, 22.898], [1.165, 1.666, 15.366], [1.111, 7.97, 24.287], [1.108, 9.224, 22.704], [8.295, 0.397, 19.27], [6.36, 5.385, 23.187], [4.15, 8.83, 16.504], [1.113, 6.498, 22.9], [6.359, 4.01, 24.657], [8.107, 9.226, 22.705], [9.86, 5.387, 23.187], [4.612, 2.718, 24.289], [2.994, 5.122, 20.94], [0.989, 3.497, 20.5], [9.524, 1.694, 18.368], [9.568, 2.715, 20.224], [8.11, 6.501, 22.897], [6.274, 5.136, 21.059], [2.874, 7.979, 20.982], [1.114, 3.972, 22.708], [9.922, 9.97, 21.041], [0.744, 7.35, 19.862], [2.639, 6.539, 19.567], [4.746, 8.862, 20.633], [2.946, 1.076, 19.13], [2.862, 1.57, 24.715], [2.86, 4.011, 24.666], [7.147, 8.981, 15.579], [7.948, 3.831, 20.66], [9.856, 1.572, 24.715], [2.862, 6.822, 24.715], [9.88, 5.086, 21.038], [7.99, 5.088, 19.084], [6.516, 6.627, 19.361], [0.541, 4.449, 14.801], [6.36, 9.262, 24.663], [8.111, 1.253, 22.889], [4.611, 6.5, 22.896], [2.848, 2.661, 20.532], [9.858, 0.136, 23.188], [4.672, 3.712, 20.5], [6.359, 6.819, 24.714], [9.86, 6.821, 24.713], [4.616, 9.225, 22.702], [4.608, 3.973, 22.706], [2.86, 0.136, 23.187], [8.546, 7.566, 19.591], [4.479, 10.295, 19.235], [1.11, 1.248, 22.904], [8.014, 9.253, 20.561], [4.612, 7.97, 24.287], [1.96, 9.434, 18.544], [2.861, 9.263, 24.656], [8.11, 2.72, 24.284], [6.257, 0.881, 19.132], [6.432, 7.81, 21.056], [8.11, 3.978, 22.701], [6.365, 1.569, 24.712], [8.11, 7.97, 24.288], [9.859, 4.013, 24.659], [6.363, 0.133, 23.187], [0.954, 1.73, 19.036], [3.242, 2.24, 13.944], [9.807, 6.101, 19.198], [1.24, 9.205, 20.559], [5.243, 4.813, 18.737], [1.11, 2.721, 24.292], [4.673, 2.326, 18.85], [2.861, 5.383, 23.192], [9.855, 9.263, 24.66], [1.086, 4.819, 18.97], [6.411, 2.557, 20.632], [7.38, 2.519, 18.072], [6.33, 10.423, 21.086], [6.171, 0.395, 17.134], [3.072, 0.948, 17.057], [4.527, 7.262, 19.306], [5.155, 6.56, 13.096], [5.991, 3.655, 17.375], [0.903, 9.59, 15.978], [8.015, 6.64, 15.49], [2.96, 2.302, 15.841], [2.322, 8.537, 16.755], [6.98, 4.54, 16.183], [2.42, 3.853, 16.761], [6.028, 8.968, 17.003], [8.909, 2.933, 13.587], [6.571, 9.093, 18.922], [7.417, 1.385, 15.23], [3.253, 8.247, 12.573], [2.169, 7.596, 14.939], [2.676, 0.067, 21.013], [9.47, 0.775, 16.517], [10.221, 3.951, 13.025], [0.628, 4.635, 16.659], [9.968, 3.376, 17.218], [9.354, 5.818, 13.428]]}, "structure_after_r2SCAN": {"cell_angstrom": [10.5, 10.5, 30.0], "elements": "O O O O O O O O O O Si O O Si O Si O Si Si Si O O Si O Si Si O O O O O O O O O Si Si Si Si O O O O Si Si Si Si O O O O O O Si O Si Si Si O Si Si O O O Si O O O O O O O O O Hf O O Hf O O O O Hf Hf O Hf Hf O O O O O O O Hf Hf Hf O O O Hf O O O O Hf O O O O O Hf Hf O O O O Hf O O O Hf Hf O O Hf Hf O O O Hf O Hf O O Hf Hf O Hf O Hf O O O O O O O O O Ta O Sr Ta Ta O O Ta O O Sr O O O O Ta Ta O O", "tags": "1111110101100110011011001100011111101000000011001010110101000101010000002122121222221111211211111221122111122212122222112121221122222111112122111111111111111111111111111", "positions_angstrom": [[2.49, 5.694, 12.784], [6.23, 6.939, 17.07], [9.458, 10.048, 11.123], [1.26, 0.555, 10.341], [0.616, 7.475, 12.268], [1.925, 6.636, 17.169], [4.453, 9.65, 7.046], [9.961, 0.16, 13.7], [8.537, 1.467, 6.598], [8.796, 6.935, 10.982], [4.022, 5.452, 12.279], [7.376, 3.233, 5.285], [0.946, 4.693, 7.287], [4.012, 2.435, 12.533], [5.821, -0.02, 10.781], [6.876, 3.673, 9.208], [5.668, 2.308, 6.81], [6.006, 0.13, 12.351], [1.674, 2.12, 10.63], [7.638, 4.477, 6.326], [7.471, 4.736, 10.248], [6.958, 2.124, 9.734], [7.037, 1.801, 6.07], [3.736, 7.984, 9.105], [-0.013, 0.384, 15.225], [10.404, 10.301, 9.831], [4.227, 7.091, 6.699], [0.634, 2.072, 6.878], [2.06, 8.692, 7.18], [8.796, 8.392, 13.091], [4.536, 3.968, 12.573], [4.1, 5.774, 10.678], [7.547, 0.213, 12.828], [0.859, 2.713, 11.91], [9.926, 4.604, 11.12], [10.15, 5.696, 7.31], [9.542, 7.12, 12.407], [1.544, 3.213, 7.616], [5.978, 0.838, 9.457], [6.539, 0.26, 5.693], [0.088, 8.867, 9.012], [5.784, 6.479, 8.675], [7.687, 3.846, 7.824], [4.573, 2.698, 7.936], [4.729, 8.044, 12.425], [4.783, 6.991, 9.839], [0.469, 8.68, 7.43], [9.09, 5.178, 6.185], [5.475, 7.896, 10.987], [5.279, 3.87, 8.85], [5.312, 9.381, 13.096], [10.352, 9.984, 6.654], [3.242, 2.143, 11.141], [8.985, 9.947, 12.662], [9.738, 0.863, 8.785], [1.99, 7.246, 13.094], [5.798, 6.813, 7.068], [8.921, 5.493, 10.26], [4.536, 1.378, 8.892], [9.944, 0.983, 7.184], [3.575, 8.362, 7.516], [4.705, 2.724, 15.838], [6.461, 5.6, 6.239], [9.788, 6.064, 16.855], [6.073, 9.755, 6.909], [5.379, 1.552, 12.797], [9.519, 5.755, 8.804], [6.605, 8.215, 6.757], [3.15, 3.108, 7.275], [6.627, 10.364, 8.325], [1.504, 2.949, 9.204], [10.481, 7.232, 6.913], [4.34, 1.104, 22.546], [0.948, 1.67, 15.184], [0.837, 7.825, 23.936], [0.835, 9.079, 22.353], [8.065, 0.31, 18.936], [6.086, 5.241, 22.835], [3.903, 8.672, 16.171], [0.84, 6.354, 22.548], [6.086, 3.866, 24.306], [7.833, 9.081, 22.353], [9.587, 5.242, 22.836], [4.339, 2.574, 23.937], [2.716, 4.981, 20.604], [0.755, 3.362, 20.193], [9.304, 1.615, 18.047], [9.33, 2.605, 19.903], [7.836, 6.356, 22.546], [6.015, 5.012, 20.724], [2.582, 7.818, 20.679], [0.84, 3.828, 22.356], [9.658, 9.838, 20.694], [0.461, 7.234, 19.519], [2.371, 6.414, 19.241], [4.425, 8.763, 20.292], [2.722, 0.944, 18.817], [2.589, 1.426, 24.363], [2.586, 3.867, 24.314], [6.934, 8.712, 15.256], [7.685, 3.702, 20.316], [9.582, 1.427, 24.363], [2.589, 6.677, 24.364], [9.587, 4.964, 20.704], [7.69, 4.945, 18.718], [6.212, 6.511, 19.041], [0.584, 4.435, 14.635], [6.086, 9.117, 24.311], [7.837, 1.109, 22.537], [4.337, 6.356, 22.544], [2.603, 2.512, 20.225], [9.584, -0.009, 22.836], [4.409, 3.575, 20.172], [6.086, 6.675, 24.363], [9.587, 6.677, 24.362], [4.343, 9.08, 22.351], [4.334, 3.829, 22.355], [2.586, -0.009, 22.836], [8.243, 7.424, 19.292], [4.256, 10.161, 18.847], [0.836, 1.104, 22.553], [7.742, 9.149, 20.205], [4.338, 7.825, 23.935], [1.753, 9.24, 18.245], [2.587, 9.118, 24.305], [7.837, 2.575, 23.932], [6.029, 0.75, 18.736], [6.118, 7.725, 20.694], [7.837, 3.833, 22.35], [6.092, 1.424, 24.36], [7.836, 7.826, 23.937], [9.585, 3.869, 24.307], [6.089, -0.011, 22.835], [0.725, 1.575, 18.725], [3.072, 2.094, 13.764], [9.505, 5.992, 18.899], [0.967, 9.054, 20.23], [4.931, 4.726, 18.442], [0.837, 2.577, 23.94], [4.43, 2.213, 18.515], [2.588, 5.239, 22.84], [9.582, 9.118, 24.308], [0.843, 4.721, 18.699], [6.157, 2.44, 20.274], [7.154, 2.413, 17.737], [6.056, 10.307, 20.718], [5.978, 0.274, 16.729], [2.878, 0.794, 16.757], [4.23, 7.179, 18.959], [4.963, 6.554, 13.096], [5.772, 3.6, 17.111], [0.723, 9.558, 15.756], [7.811, 6.462, 15.258], [2.756, 2.221, 15.647], [2.089, 8.392, 16.452], [6.787, 4.339, 15.826], [2.277, 3.728, 16.661], [5.805, 8.843, 16.638], [8.85, 2.974, 13.432], [6.39, 9.001, 18.526], [7.251, 1.728, 14.966], [3.116, 8.207, 12.382], [1.876, 7.516, 14.658], [2.467, -0.113, 20.663], [9.23, 0.718, 16.203], [10.222, 3.947, 12.925], [0.528, 4.633, 16.509], [9.822, 3.345, 16.967], [9.336, 5.814, 13.332]]}, "run_times": ["melt and quench of 2 cells with the learned potential PET-MAD, 64 runs (169 atoms): 2,132 to 3,980 s each on 4 vCPUs (AMD EPYC, Intel Xeon).", "r²SCAN relaxation, 128 runs (169 atoms): 130 to 752 s each on 16 vCPUs (AMD EPYC, Intel Xeon).", "HSE06 single point, 4 runs (169 atoms): 419 to 652 s each on 16 vCPUs (AMD EPYC)."]}